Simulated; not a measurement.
{"formula": "K2PuOs3O12", "space_group": "C2", "property": "Mössbauer parameters", "of": {"nucleus": "189Os"}, "method": {"name": "r²SCAN", "program": "dft", "known_error": "In our tests its isomer shifts missed 5 measured ones by 0.18 mm/s on average, of a range of 5.3."}, "notes": ["The hyperfine field rests on the calculated magnetic order, leaves out its orbital and dipolar parts, which can be as large, and isn't given as a value. It has hardly been tested at this nucleus, and may be several times off.", "The isomer shift is against a source of ¹⁸⁹Ir, from the density at the nucleus by a straight line that is fitted to the measured shifts of 5 sites. So few sites, none of them in an alloy, make the known error itself unsure, and three of them are complex ions, which we calculated in salts of our own choice. We haven't compared this nucleus's calculated couplings with measured ones.", "Spin–orbit coupling is left out, which can move the gradients at and beside Pu and Os. In our tests it moved some heavy elements' by next to nothing, and Bi's in Bi₂Se₃ by over half.", "The remaining notes are on the crystal's structure and ground state.", "A partly filled 5f shell has several states in r²SCAN, and a calculation can end in one that is up to 0.1 eV per atom above the lowest, with another gap and another ranking of the magnetic orders. An order of the 5f electrons can distort a crystal far more here than it really does: in our tests it strained a cubic one by 3.5%.", "r²SCAN puts the filled 5f levels of plutonium too high and the empty ones too low, which can close a gap.", "Without a U, r²SCAN can turn an insulating oxide or halide with moments into a metal.", "The magnetic orders were compared without spin–orbit coupling, which is strong on Os, and can change which is lowest.", "r²SCAN can give a metal moments that are too large, or that the real one lacks, and can choose the wrong order."], "caution": "The crystal's structure or ground state is in some doubt; see the notes after the results.", "structure": {"cell": {"a": 12.459, "b": 7.228, "c": 7.381, "beta": 124.35}, "sites": [["K", "4c", 0.1343, 0, 0.869], ["Pu", "2a", 0, 0.5673, 0], ["Os", "2b", 0, 0.5723, 0.5], ["Os", "4c", 0.2493, 0.8206, 0.4996], ["O", "4c", 0.0825, 0.5754, 0.8108], ["O", "4c", 0.1105, 0.7725, 0.5313], ["O", "4c", 0.1159, 0.3908, 0.5296], ["O", "4c", 0.1347, 0.7843, 0.189], ["O", "4c", 0.1382, 0.357, 0.1902], ["O", "4c", 0.1975, 0.0726, 0.4642]], "relaxed_in": "r²SCAN", "starting_structure": "a calculated one from the Alexandria database"}, "values": {"sites": {"Os1": {"isomer_shift_mm_per_s": -0.68, "quadrupole_coupling_mm_per_s": null, "contact_hyperfine_field_T": null}, "Os2": {"isomer_shift_mm_per_s": -0.65, "quadrupole_coupling_mm_per_s": null, "contact_hyperfine_field_T": null}}, "mean_isomer_shift_mm_per_s": -0.66}, "ground_state": {"method": "r²SCAN", "program": "dft", "energy_above_hull_meV_per_atom": 66, "magnetic_order": "antiferromagnetic", "kind_of_order_is_decided_in_this_method": false}, "notes_on_the_results": {"notes": ["The parameters are for atoms at rest. They are calculated with harder PAW data than usual. Velocities are for the γ ray of 36.2 keV. A site's number counts its element's sites in the structure's order.", "At Os1 the quadrupole coupling comes out as 9.07 mm/s in size. That isn't given as a value, since a coarser mesh of k-points changes it by 3.77 mm/s.", "At Os1 the calculation gives a contact hyperfine field of −41.1 to +26.3 T, counted as positive along the crystal's net spin moment.", "At Os2 the quadrupole coupling comes out as 9.24 mm/s in size. That isn't given as a value, since a coarser mesh of k-points changes it by 2.96 mm/s.", "At Os2 the calculation gives a contact hyperfine field of −52.5 to +41.1 T, counted as positive along the crystal's net spin moment.", "The remaining notes are on the crystal's structure and ground state.", "The crystal's relaxation began in space group R-3m with 18 atoms in the primitive cell, and didn't keep that symmetry.", "The ground state's moments on plutonium are the spins alone, without the orbital moments that spin–orbit coupling brings. The real moments on plutonium, and their order, may be quite different, or they may vanish.", "The magnetic order is undecided, since the orders that were compared may have ended in different structures or states.", "Against the structure on which the magnetic orders were first compared, the lowest one's relaxation shifts atoms by up to 0.50 Å."]}, "run_times": {"this_property": ["r²SCAN single point with electric field gradients, 2 runs (36 atoms, spin-polarised, 800 eV cutoff): 13 min (96 k-points) and 39 min (200 k-points) on 16 vCPUs (Intel Xeon)."]}}